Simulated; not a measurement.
{"formula": "ZnPt(CN)4", "space_group": "P4_2/mcm", "property": "electronic permittivity and Born charges", "method": {"name": "HSE06 perturbation theory, with the ions held, on the structure from r²SCAN", "program": "dft", "known_error": "In our tests of HSE06 on 19 crystals without moments, the electronic permittivity was typically 2% from the measured one, and at worst 35% too low."}, "notes": ["The indices and the reflectance, at normal incidence, hold well below the gap and above the vibrations, and the polarisability is by Clausius and Mossotti's relation. A single permittivity is a mean over directions, and the single index and the reflectance follow from the mean electronic permittivity. The principal indices are listed lowest first, and the birefringence is their spread.", "Tensors have x along a and y in the plane of a and b, and a Born tensor is that of the atom at its site's listed position, with a row for each direction of the field.", "The structure's stability wasn't tested in HSE06.", "The values leave out spin–orbit coupling.", "The remaining notes are on the crystal's structure and ground state.", "The gap in r²SCAN is typically 20 to 30% too narrow, by our tests.", "With spin–orbit coupling a gap in r²SCAN is usually too narrow, so it needn't be nearer the real one than the gap without."], "structure": {"cell": {"a": 5.357, "c": 13.429}, "sites": [["Zn", "2b", 0, 0, 0.25], ["Pt", "2c", 0.5, 0.5, 0], ["C", "8o", 0.3154, 0.3154, 0.1033], ["N", "8o", 0.2055, 0.2055, 0.1631]], "relaxed_in": "r²SCAN", "starting_structure": "a measured one from the Crystallography Open Database"}, "values": {"electronic_permittivity": 2.56, "refractive_index": 1.6, "principal_refractive_indices": [1.557, 1.557, 1.681], "birefringence": 0.124, "reflectance_below_the_gap": 0.053, "electronic_polarisability_Å3_per_formula_unit": 15.7, "electronic_permittivity_tensor": [[2.42, 0, 0], [0, 2.42, 0], [0, 0, 2.83]], "born_charges_e": [{"site": "Zn", "mean": 2.42, "tensor": [[2.29, 0, 0], [0, 2.29, 0], [0, 0, 2.69]]}, {"site": "Pt", "mean": -0.58, "tensor": [[-0.42, -0.55, 0], [-0.55, -0.42, 0], [0, 0, -0.91]]}, {"site": "C", "mean": 0.64, "tensor": [[0.52, 0.42, -0.38], [0.42, 0.52, -0.38], [-0.35, -0.35, 0.88]]}, {"site": "N", "mean": -1.1, "tensor": [[-0.99, -0.5, 0.61], [-0.5, -0.99, 0.61], [0.59, 0.59, -1.32]]}]}, "ground_state": {"method": "r²SCAN", "program": "dft", "energy_above_hull_meV_per_atom": 225, "magnetic_order": "none"}, "run_times": {"this_property": ["HSE06 single point (20 atoms, 8 k-points): 14 s on 16 vCPUs (AMD EPYC).", "HSE06 DFPT permittivity and Born charges with their ground state (20 atoms, 8 k-points): 3.5 min on 16 vCPUs (AMD EPYC).", "Together these used 59 vCPU-minutes."]}}